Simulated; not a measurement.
{"formula": "Y3CuSnS7", "space_group": "P6_3", "property": "vacancy", "of": {"defect": "S vacancy", "site": ["S", "6c", 0.0831, 0.5612, 0.7449], "charge": 0}, "method": {"name": "r²SCAN supercell, relaxed in a fixed cell", "program": "dft", "known_error": "In 25 pure metals the vacancy's energy was 0.3 eV from the measured one on average and up to 1.1 eV off, and five vacancies other than O's in compounds with a gap were 0.2 to 1.1 eV too low; no alloy or metallic compound was checked, and of magnetic compounds only two oxides, whose O vacancies were 0.3 and 0.9 eV too high."}, "notes": ["It is in a supercell of 72 atoms that repeats every 11.6 Å.", "In the compound the chemical potential of S is at most its element's, and wherever it is lower, the vacancy costs less by as much.", "Only the neutral defect was calculated, though in a crystal with a gap a charged one may cost less.", "An element's sites are numbered in the order in which the structure lists them.", "The values leave out spin–orbit coupling.", "The remaining notes are on the crystal's structure and ground state.", "r²SCAN puts Cu's and Ag's filled d levels too high, so such a compound's gap is typically 0.6 to 1.1 eV too narrow, and can close."], "values": {"formation_energy_with_its_atom_put_in_its_element_eV": 1.57, "the_same_with_no_atom_moved_eV": 2.69, "element_as": "orthorhombic S₈ (space group Fddd)", "change_of_net_moment_muB": 0.0}, "structure": {"cell": {"a": 9.736, "c": 6.259}, "sites": [["Y", "6c", 0.1526, 0.3602, 0], ["Cu", "2a", 0, 0, 0.3847], ["Sn", "2b", "1/3", "2/3", 0.5648], ["S", "2b", "1/3", "2/3", 0.184], ["S", "6c", 0.0831, 0.5612, 0.7449], ["S", "6c", 0.1161, 0.2607, 0.4173]], "relaxed_in": "r²SCAN", "starting_structure": "a calculated one from the Materials Project"}, "ground_state": {"method": "r²SCAN", "program": "dft", "energy_above_hull_meV_per_atom": 15, "magnetic_order": "none"}, "notes_on_the_results": {"notes": ["Of the sites that DFT relaxed, the cheapest is S2.", "Relaxing moves the nearest atoms: 1 Sn by 0.64 Å inwards; 1 Y by 0.26 Å outwards. The only distance that shortens by 0.4 Å or more, to under 3.6 Å, is S–Sn, from 4.05 to 3.60 Å.", "The crystal's gap in r²SCAN is 1.84 eV, and the vacancy leaves no level deep in it, and no free electrons or holes. Its filled levels lie in the valence band or near it, so any electrons that it frees lie that low, which doesn't rule out a deep donor.", "A learned potential (PET-OMat) gave DFT its first guesses, and found no other low minimum by pushing the atoms around this vacancy. From the undistorted crystal, DFT reached the same energy. Also relaxed: S1, 0.16 eV higher (its largest move is Sn's 0.45 Å). A further site was relaxed only with that potential, which puts S3 higher, though it can misrank them."]}, "run_times": {"this_property": ["The learned potential PET-OMat, relaxations of a supercell with a vacancy (71 atoms, 3 defect positions): 72 s on 16 vCPUs (AMD EPYC).", "r²SCAN relaxation in a fixed cell, 5 runs (4 k-points): from 19 s (71 atoms, 6 steps) to 58 s (71 atoms, 7 steps) on 16 vCPUs (Intel Xeon), summing to 3.1 min.", "r²SCAN single point, 10 runs (71 atoms): from 13 s to 68 s (both of those: 4 k-points, spin-polarised) on 16 vCPUs, summing to 5.6 min.", "r²SCAN single point, 3 runs: from 15 s (24 atoms, 12 k-points) to 54 s (24 atoms, 81 k-points) on 4 vCPUs (Intel Xeon), summing to 1.8 min.", "Together these used 2.8 vCPU-hours.", "Its runs, timed or not, include those on the perfect crystal, but not any shared ones behind its element's energy."]}}